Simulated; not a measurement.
{"formula": "KAl3(SO4)2(OH)6", "space_group": "R-3m", "property": "sound speeds, the Debye temperature, and rough estimates of the thermal conductivity", "method": {"name": "Christoffel's equation for sound, starting from the crystal as relaxed in optB86b-vdW", "program": "VASP 6.6.1", "run_in": "optB86b-vdW", "by_quantity": ["Debye temperature, longitudinal speed of sound, transverse speed of sound: optB86b-vdW, from the elastic constants"], "in_general": "The elastic constants, from strained cells in the ground state's own method, give the speeds and the Debye temperature. Cahill's model gives the conductivity of a glass, and Slack's formula a rough one for the crystal, with no scattering calculated and the anharmonicity guessed from Poisson's ratio. In our test on 51 measured crystals, with r²SCAN's elastic constants, Slack's was typically off by a factor of 2.6, either way. The ground state's own program gives the stresses. Our own scripts fit the elastic constants to them, and apply the published formulas."}, "structure": {"cell": {"a": 7.02, "c": 17.118}, "sites": [["K", "3a", 0, 0, 0], ["Al", "9d", 0.5, 0, 0.5], ["H", "18h", 0.1358, 0.8642, 0.5539], ["S", "6c", 0, 0, 0.3056], ["O", "6c", 0, 0, 0.3918], ["O", "18h", 0.116, 0.884, 0.724], ["O", "18h", 0.1262, 0.8738, 0.1399]], "relaxed_in": "optB86b-vdW", "starting_structure": "a measured one from the Crystallography Open Database"}, "values": {"longitudinal_sound_speed_of_a_polycrystal_in_km/s": 6.99, "shear_sound_speed_of_a_polycrystal_in_km/s": 4.36, "Debye_mean_of_the_sound_speeds_in_km/s": 4.73, "highest_sound_speed_in_any_direction_in_km/s": 8.18, "lowest_sound_speed_in_any_direction_in_km/s": 3.85, "acoustic_impedance_of_a_polycrystal_in_MRayl": 19.7, "Debye_temperature_from_the_elastic_constants_in_K": 667, "least_lattice_thermal_conductivity_at_300_K_by_Cahill's_model_in_W/(m_K)": 1.51, "lattice_thermal_conductivity_at_300_K_by_Slack's_formula_in_W/(m_K)": 8.5}, "notes_on_the_results": {"notes": ["Sound, from the elastic constants by VASP's optB86b-vdW: in a polycrystal 6.99 km/s lengthwise and 4.36 in shear, from a bulk modulus of 66.3 GPa, a shear modulus of 53.8 GPa and a density of 2.82 g/cm³. Its acoustic impedance is 19.7 MRayl.", "The three waves' speeds in km/s are 8.16, 5.01 and 4.07 along a; 5.19, 4.12 and 4.12 along c. Over all directions they range from 3.85 to 8.18.", "Debye temperature: 667 K, from a mean speed of 4.73 km/s, which is over the single crystal's directions and weights the slowest waves most.", "Cahill's model gives 1.51 W/(m K) at 300 K for the conductivity that its lattice would have as a glass, which is roughly the least that it could have.", "Slack's formula gives 8.5 W/(m K) at 300 K, for 26 atoms in the primitive cell and a Grüneisen parameter of 1.22, which is only guessed from Poisson's ratio, 0.18. No scattering of phonons was calculated."]}, "run_times": {"this_calculation": ["The learned potential PET-OMat, finite-difference Hessian to precondition DFT's relaxation, 5 runs (26 atoms): 10 to 14 s each on 4 vCPUs (AMD EPYC), summing to 61 s.", "VASP, optB86b-vdW relaxation in a fixed cell for the elastic constants, 5 runs (26 atoms, 80 k-points): from 96 s (2 steps) to 5.4 min (4 steps) on 32 vCPUs, summing to 20 min.", "Together these used 10 vCPU-hours."]}}